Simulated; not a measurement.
{"title": "A matched pair for the selective deposition of Mo: Mo(MeCp)(CO)₂(NO), with SiMe₃(NMe₂) as the inhibitor, on Mo(110) and on SiO₂", "precursor": "Mo(MeCp)(CO)₂(NO) [dicarbonyl(methylcyclopentadienyl)(nitrosyl)molybdenum]", "inhibitor": "SiMe₃(NMe₂) [(dimethylamino)trimethylsilane]", "co-reactant": "H₂ [hydrogen]", "series": ["Selective deposition: each precursor, after SiMe₃(NMe₂) [(dimethylamino)trimethylsilane], on two surfaces. The first is bare Mo(110), and the second is amorphous SiO₂ with 4.1 OH per nm²", "Selective deposition: Mo(MeCp)(CO)₂(NO) [dicarbonyl(methylcyclopentadienyl)(nitrosyl)molybdenum], after each inhibitor, on two surfaces. The first is bare Mo(110), and the second is amorphous SiO₂ with 4.1 OH per nm²"], "method": "Plane-wave PAW DFT, on periodic slabs. Learned potentials quenched any glass and proposed the poses and paths, and r²SCAN+rVV10 refined the lowest, so it gives the structures, bond lengths and charges. The other functionals' energies are single points on those structures, with hybrids only where the slab has a gap. A lower pose or path may exist, and only a few sorts of first reaction were searched. On a layer those were up to three sorts at what is left of the surface, and one attack on the inhibitor.", "known_errors": "Such calculations failed our test of whether they predict a measured selectivity. A kinetic rule, which we fixed beforehand, turned their energies into a call of growth on one surface, on the other, or with no selectivity. It was right for 22 of 50 published cases (44%), where always saying “no selectivity” is right for 25. Of the 25 selective cases it got 6 and had 3 backwards, and it called 9 of the other 25 selective. Where all the functionals agreed it was right for 19 of 38. On 24 further cases it got 11, as does that same guess. This tests the slabs, the energies and that rule together, and says nothing of any one energy's accuracy. The simpler comparisons of rates that are given here weren't tested themselves, and neither they nor the methods' agreement should be read as a forecast of whether or where a film grows. Each surface is one small, ideal patch, which is taken to stay as it is. A rate is that of the most reactive site that was found, however scarce, so a face with few such sites can seem as reactive as one with many. Steps, grain boundaries, dirt, later reactions, the precursor's decomposition in the gas and the growth of nuclei are left out, so a ratio of first steps' rates isn't a film's selectivity. This method's transition states missed our check against measurements: r²SCAN+rVV10 put 18 of 19, mostly of small molecules on silicon and metals, lower against the gas than experiments do, and was off by 0.38 eV on average (76% of their mean size, or 3.7 decades in a rate at 250 °C), and rev-vdW-DF2 by 0.30 eV (59%). A second check judged r²SCAN+rVV10's mean errors by pass marks that we fixed beforehand. Its measurements are mostly of small molecules, and its desorptions mostly of weakly bound ones, near 200 K. The 55 free-energy barriers to desorption from metals were 22% off, mostly too high, which passes, but is no better than guessing one value for all (rev-vdW-DF2 was 30% off, mostly too low, and misses). Without Au and Ag r²SCAN+rVV10's error is 32%, which would miss. The 31 on bare oxides and graphite were 18% off, which passes (rev-vdW-DF2 was 29% off, and misses). The 20 prefactors of desorption were 1.5 decades off, mostly too high, which only just passes, but is no better than guessing one value for all. The 16 free-energy barriers to a first reaction on metals were 26% off, mostly too low, which misses (rev-vdW-DF2 was 26% off, mostly too low, and misses). The 14 free-energy barriers to a layer's decomposition on metals were 51% off, mostly too high, which misses, and is no better than guessing one value for all (rev-vdW-DF2 was 50% off, and misses). The worst was four times too high, in a perfect layer that left its fragments no free site, and 3 more layers gave no value. The 10 chances that a precursor reacts at a collision were 4.2 decades off, too high in 8, which misses, and is no better than guessing one value for all (rev-vdW-DF2 was 4.0 decades off, too high in 8, and misses). About half of those references are our estimates from the dose that saturates a face, whereas the calculation is for its best site. The 12 chances that H₂ or CH₄ reacts at a collision with a metal were 1.6 decades off, too high in 12, which passes (rev-vdW-DF2 was 1.0 decades off, too high in 10, and passes). The 43 full layers' densities were 27% off, which misses. On metals the outcome was right for 42 of 43 molecules that react on heating, and 18 of 27 that leave whole, which misses. Another 5 of its slowest cases hadn't ended. No rate was checked for a precursor of Mo, Ru or Hf, on a native oxide, or for any precursor on a layer. The SiO₂ slab isn't in its lowest form. The values here count from the slab as it was prepared, unless they say otherwise.", "definitions": "Energies are electronic ones, in eV, with no zero-point term. A binding energy, a top and a reaction energy count from the surface and the molecule apart, and are negative where they lie lower. A reaction's top is its highest saddle, or what stands in for one, and its products may lie higher still. Its barrier is that top above the whole molecule's bound state, as it's given. No barrier was searched between that state and the gas or a path's start, so the desorption barrier is taken as the binding's size. A reaction's values are those of the site where its path was followed, and its product may lie lower at another. A table of the fastest reaction's rates takes each method's own fastest at each temperature. But on a layer each reaction's way in from the gas was followed too, and gives the top where it's the harder step. A layer's loss counts from the intact layer, with any co-reactant apart. It's that of one of the better-held molecules, so a weaker one may go sooner, and the last ones later. A method that has no value for it is given r²SCAN+rVV10's in the fates. Those and the uptakes are a freshly dosed layer's, before any co-reactant. A star marks what is bound to the surface, and ·H a molecule or ligand that has taken up a hydrogen.", "rates": {"about": "Rates are by transition-state theory, from each named method's energies on r²SCAN+rVV10's structures, with a value for each temperature. The spread is the range of the methods' logarithms. rev-vdW-DF2 and optB88-vdW are close kin, so their agreement shows little. Gases are ideal, with their translation, rigid rotation, symmetry number and spin. Calculated vibrations are r²SCAN+rVV10's harmonic ones, of the whole molecule and of the surface's light atoms that it engages. A small imaginary one counts as real, and any under 50 cm⁻¹ is raised to that. Estimated vibrations come from a rule of ours, which turns a gas's rigid motions into soft vibrations and is fitted to calculated ones, so their prefactors are only typical ones. On 919 calculated states, most of them outside that fit, it misses the free energy's thermal part by 12% on average (about 13-fold in a rate at 280 °C), and by far more with bulky ligands, so it's shifted to match a like calculated state where there is one. For a bulky precursor that is bonded or reacting on an insulator's layer, that shift instead comes from fits of ours to how tightly its structure is held, made on about 4,000 calculated states. With each face left out in turn, they miss those states' thermal part by 5% on average (about threefold in a rate at 250 °C). They're less sure in the most crowded states, and at a top that is no saddle. On a conductor's layer the same fits are used, and are less sure, since they were made on insulators. They're corrected there by half of their mean miss on the clean face, for that precursor or else for others. Every site is taken to cover 0.2 nm², to match the calculated one, to ignore its neighbours and to trap each molecule that strikes it while it's empty. Desorption follows from that by detailed balance. “At once” marks a constant over kT/h, about 10¹³ s⁻¹, where this theory fails and no spread is given. A reaction's rate is how fast an unreacted site is converted for good, if that were its only reaction. A product can fall back until its by-product leaves, or until a further step uses it up, which is assumed to take a second. Only the time that a site spends unreacted is counted, unless a reaction's note says otherwise, so a rate can exceed that step's. A reaction with no barrier, whose product lies below the bound molecule, is taken straight from the gas, with no wait as that molecule, so its rate is an upper limit. A layer's group that leaves as a molecule counts as lost only once it's in the gas. An H atom that splits off an arriving molecule on a metal is assumed not to return. The rate includes the wait for a molecule, so it can't exceed the collisions, and methods that all reach that limit may still differ on the barrier. Tunnelling, other conformers and a weakly bound molecule's free gliding are left out, so the spread isn't the whole error. These are single steps on an ideal face, and not rates of growth.", "celsius": [150, 250, 350], "pressures_Pa": {"precursor": 10, "inhibitor": 100, "co-reactant": 100}}, "surfaces": {"Mo(110)": {"is": "bare Mo(110)", "work_function_eV": {"r²SCAN+rVV10": 4.74}}, "SiO₂": {"is": "amorphous SiO₂ with 4.1 OH per nm²", "note": "This is one patch of 1.5 nm² of one glass, whose sites differ from each other and from other patches'. It has strained small rings, and hollows about 5 Å deep.", "slab's_band_edges_from_the_vacuum_eV": {"r²SCAN+rVV10": {"highest_filled": -8.15, "lowest_empty": -1.93}, "HSE06-D3(BJ)": {"highest_filled": -9.09, "lowest_empty": -1.75}}}}, "precursor_on_the_clean_surfaces": {"Mo(110)": {"cell": "1.12 nm², 64 atoms before the gas, 3×3 k-points and 540 eV", "doubts": ["Some of these results are doubtful; see the notes after them."], "whole_molecule": {"held_by": "3 bonds between its N and the face's Mo, 3 bonds between its Mo and the face's Mo, 6 bonds between its C and the face's Mo and 5 bonds between its O and the face's Mo", "shortest_distances_Å": {"its N to the face's Mo": 2.09, "its Mo to the face's Mo": 2.8, "its C to the face's Mo": 2.18}, "its_most_stretched_bond": "N–O, by 24%", "bader_charge_of_the_bound_molecule_e": -2.99, "binding_energy_eV": {"r²SCAN+rVV10": -6.82, "rev-vdW-DF2": -6.15, "optB88-vdW": -5.97, "spread": "0.85 eV (12%)"}, "vibrations": "calculated", "desorption": {"log10_prefactor_per_second_at_250_C": 21.5, "log10_rate_constant_per_second": {"r²SCAN+rVV10": [-60.1, -44.5, -33.9], "rev-vdW-DF2": [-52.1, -38.0, -28.5], "optB88-vdW": [-50.0, -36.3, -27.0], "spread": [10.1, 8.2, 6.9]}}}, "fastest_reaction_by_r²SCAN+rVV10_at_250_C": {"equation": "Mo(MeCp)(CO)₂(NO) → O* + C₈H₇MoNO₂*", "doubts": ["Some of these results are doubtful; see the notes after them."], "sort": "scission of its N–O bond", "lengths_at_its_top_Å": {"N–O, parting": 1.6}, "bader_charge_of_the_gas's_atoms_at_its_end_e": -3.93, "reaction_energy_eV": {"r²SCAN+rVV10": -10.72, "rev-vdW-DF2": -9.84, "optB88-vdW": -9.71, "spread": "1.01 eV (9%)"}, "vibrations": "calculated", "log10_prefactor_per_second_at_250_C": 13.2, "notes_on_the_results": {"doubts": ["Its reaction energy is that of a lower form of the product, to which no way was calculated."]}}, "other_reactions": [{"equation": "Mo(MeCp)(CO)₂(NO) → Mo(MeCp)(CO)₂* + NO*", "doubts": ["Some of these results are doubtful; see the notes after them."], "r²SCAN+rVV10": {"reaction_energy_eV": -6.86}, "notes_on_the_results": {"doubts": ["Its reaction energy is that of a lower form of the product, to which no way was calculated."]}}], "notes_on_the_results": {"doubts": ["The bound molecule has a bond far longer than in the gas (N–O, by 24%), so it's only loosely called whole."]}}, "SiO₂": {"cell": "1.45 nm², 101 atoms before the gas, 1×1 k-points and 540 eV", "doubts": ["Some of these results are doubtful; see the notes after them."], "whole_molecule": {"held_by": "2 hydrogen bonds between its O and the face's H", "shortest_distances_Å": {"its O to the face's H": 1.76}, "its_most_stretched_bond": "N–O, by 3%", "bader_charge_of_the_bound_molecule_e": 0.03, "binding_energy_eV": {"r²SCAN+rVV10": -1.17, "rev-vdW-DF2": -1.04, "optB88-vdW": -1.4, "HSE06-D3(BJ)": -1.32, "ωB97M-V": -1.34, "spread": "0.36 eV (31%)"}, "vibrations": "calculated", "desorption": {"log10_prefactor_per_second_at_250_C": 19.3, "log10_rate_constant_per_second": {"r²SCAN+rVV10": [6.5, 9.0, 10.6], "rev-vdW-DF2": [8.1, 10.2, 11.7], "optB88-vdW": [3.7, 6.7, 8.7], "HSE06-D3(BJ)": [4.7, 7.5, 9.4], "ωB97M-V": [4.5, 7.3, 9.2], "spread": [4.4, 3.5, 3.0]}}}, "fastest_reaction_by_r²SCAN+rVV10_at_250_C": {"equation": "O–H* + Mo(MeCp)(CO)₂(NO) → O–Mo(CO)₂(NO)* + MeCpH", "sort": "exchange of its MeCp with the face's O–H", "lengths_at_its_top_Å": {"O–H, parting": 0.98, "H–C, forming": 1.93, "Mo–O, forming": 2.52}, "reaction_energy_with_the_by_product_in_the_gas_eV": {"r²SCAN+rVV10": 0.56, "rev-vdW-DF2": 0.67, "optB88-vdW": 0.36, "HSE06-D3(BJ)": 0.55, "ωB97M-V": 0.63, "spread": "0.31 eV (55%)"}, "desorption_barrier_of_the_by_product_eV": {"r²SCAN+rVV10": 1.0, "rev-vdW-DF2": 0.9, "optB88-vdW": 1.02, "HSE06-D3(BJ)": 0.94, "ωB97M-V": 1.04, "spread": "0.14 eV (14%)"}, "vibrations": "calculated", "log10_prefactor_per_second_at_250_C": 14.2}, "other_reactions": [{"equation": "Mo(MeCp)(CO)₂(NO) → Mo(MeCp)(CO)(NO)* + CO", "doubts": ["Some of these results are doubtful; see the notes after them."], "r²SCAN+rVV10": {"reaction_energy_with_the_by_product_in_the_gas_eV": 0.7}, "notes_on_the_results": {"doubts": ["Another proposed path, which might be lower, came to nothing in DFT."]}}], "notes_on_the_results": {"doubts": ["D3's coefficients for Mo switch near these structures, by a step of about 0.09 eV for each such atom, so HSE06-D3(BJ)'s values are less sure."]}}}, "inhibitor_on_the_clean_surfaces": {"Mo(110)": {"cell": "1.12 nm², 64 atoms before the gas, 3×3 k-points and 510 eV", "whole_molecule": {"held_by": "1 bond between its N and the face's Mo", "shortest_distances_Å": {"its N to the face's Mo": 2.45}, "its_most_stretched_bond": "Si–N, by 5%", "bader_charge_of_the_bound_molecule_e": -0.12, "binding_energy_eV": {"r²SCAN+rVV10": -1.33, "rev-vdW-DF2": -1.1, "optB88-vdW": -1.15, "spread": "0.23 eV (17%)"}, "vibrations": "calculated", "desorption": {"log10_prefactor_per_second_at_250_C": 18.6, "log10_rate_constant_per_second": {"r²SCAN+rVV10": [3.2, 6.1, 8.1], "rev-vdW-DF2": [5.9, 8.4, 10.0], "optB88-vdW": [5.3, 7.9, 9.6], "spread": [2.7, 2.3, 1.9]}}}, "fastest_reaction_by_r²SCAN+rVV10_at_250_C": {"equation": "SiMe₃(NMe₂) → C₅H₁₄NSi* + H*, by C–H scission", "doubts": ["Some of these results are doubtful; see the notes after them."], "sort": "scission of one of its C–H bonds", "lengths_at_its_top_Å": {"C–H, parting": 1.43}, "bader_charge_of_the_gas's_atoms_at_its_end_e": -1.11, "reaction_energy_eV": {"r²SCAN+rVV10": -2.35, "rev-vdW-DF2": -2.03, "optB88-vdW": -1.97, "spread": "0.38 eV (16%)"}, "vibrations": "calculated", "log10_prefactor_per_second_at_250_C": 12.0, "notes_on_the_results": {"doubts": ["Its reaction energy is that of a lower form of the product, to which no way was calculated."]}}, "other_reactions": [{"equation": "SiMe₃(NMe₂) → SiC₄H₁₂N* + CH₃*", "doubts": ["Some of these results are doubtful; see the notes after them."], "r²SCAN+rVV10": {"reaction_energy_eV": -2.36}, "notes_on_the_results": {"doubts": ["Its reaction energy is that of a lower form of the product, to which no way was calculated."]}}, {"equation": "SiMe₃(NMe₂) → SiMe₃* + NMe₂*", "doubts": ["Some of these results are doubtful; see the notes after them."], "r²SCAN+rVV10": {"reaction_energy_eV": -2.42}, "notes_on_the_results": {"doubts": ["No path was found.", "On its path the molecule comes near its periodic image, so the values include that contact."]}}]}, "SiO₂": {"cell": "1.45 nm², 101 atoms before the gas, 1×1 k-points and 540 eV", "whole_molecule": {"held_by": "1 hydrogen bond between its N and the face's H", "shortest_distances_Å": {"its N to the face's H": 1.61}, "its_most_stretched_bond": "Si–N, by 3%", "bader_charge_of_the_bound_molecule_e": 0.12, "binding_energy_eV": {"r²SCAN+rVV10": -1.08, "rev-vdW-DF2": -1.06, "optB88-vdW": -1.3, "HSE06-D3(BJ)": -1.18, "ωB97M-V": -1.06, "spread": "0.24 eV (22%)"}, "vibrations": "calculated", "desorption": {"log10_prefactor_per_second_at_250_C": 18.4, "log10_rate_constant_per_second": {"r²SCAN+rVV10": [6.5, 8.8, 10.3], "rev-vdW-DF2": [6.8, 9.0, 10.5], "optB88-vdW": [4.0, 6.7, 8.6], "HSE06-D3(BJ)": [5.4, 7.9, 9.6], "ωB97M-V": [6.9, 9.1, 10.6], "spread": [2.9, 2.4, 2.0]}}}, "fastest_reaction_by_r²SCAN+rVV10_at_250_C": {"equation": "O–H* + SiMe₃(NMe₂) → O–SiMe₃* + HNMe₂", "doubts": ["Some of these results are doubtful; see the notes after them."], "sort": "exchange of its NMe₂ with the face's O–H", "lengths_at_its_top_Å": {"O–H, parting": 2.16, "H–N, forming": 1.02, "Si–O, forming": 1.93}, "reaction_energy_with_the_by_product_in_the_gas_eV": {"r²SCAN+rVV10": -0.99, "rev-vdW-DF2": -0.92, "optB88-vdW": -1.02, "HSE06-D3(BJ)": -1.01, "ωB97M-V": -1.0, "spread": "0.10 eV (10%)"}, "desorption_barrier_of_the_by_product_eV": {"r²SCAN+rVV10": 0.51, "rev-vdW-DF2": 0.47, "optB88-vdW": 0.66, "HSE06-D3(BJ)": 0.54, "ωB97M-V": 0.54, "spread": "0.19 eV (37%)"}, "vibrations": "calculated", "log10_prefactor_per_second_at_250_C": 12.1, "notes_on_the_results": {"doubts": ["An approximate top stands in for its transition state, so its rate is rough.", "Its top is a saddle that a separate search of ours found, and wasn't converged again here."]}}}}, "inhibitor_layers": {"Mo(110)": {"form": "a layer of SiC₅H₁₄N from SiMe₃(NMe₂), held by C–Mo and N–Mo bonds (SiMe₃(NMe₂) → SiC₅H₁₄N* + ½ H₂)", "molecules_in_the_cell": 3, "molecules_per_nm2": 2.0, "height_Å": 5.5, "bonds_to_the_face": {"C–Mo": {"for_each_molecule": 2.3, "mean_Å": 2.36}, "N–Mo": {"for_each_molecule": 1.0, "mean_Å": 2.44}}, "share_of_the_face_hidden_from_above": 0.82, "widest_opening_from_above_Å": 1.9, "widest_opening_with_one_missing_Å": 7.2, "energy_of_adding_the_first_eV": {"r²SCAN+rVV10": -1.64, "rev-vdW-DF2": -1.46, "optB88-vdW": -1.42, "spread": "0.22 eV (13%)"}, "loss_by_heat": {"equation": "C₅H₁₄NSi* → CH₂* + C₄H₁₂NSi*", "doubts": ["Only the scission of one of each molecule's Si–C bonds was searched. Its other bonds may part far sooner.", "Some of these results are doubtful; see the notes after them."], "reaction_energy_eV": {"r²SCAN+rVV10": -0.34, "rev-vdW-DF2": -0.27, "optB88-vdW": -0.13, "spread": "0.21 eV (62%)"}, "vibrations": "calculated and estimated", "log10_rate_of_crossing_its_top_per_molecule_per_second": {"r²SCAN+rVV10": [9.5, 10.1, 10.5], "rev-vdW-DF2": [9.8, 10.3, 10.7], "optB88-vdW": [8.6, 9.4, 9.9], "spread": [1.2, 0.9, 0.8]}, "notes_on_the_results": {"doubts": ["By r²SCAN+rVV10 at 250 °C its product mostly falls back, so its rate of crossing is an upper limit on its decomposing by this path.", "In C₅H₁₄NSi* → CH₂* + C₄H₁₂NSi* nothing was followed to the gas. Its products lie where the path ended, which may be far above their lowest places. So the molecule may decompose nearly as fast as it crosses that top."]}}, "loss_by_H₂": {"equation": "C₅H₁₄NSi* + H₂ → SiMe₃(NMe₂) + H*", "doubts": ["Some of these results are doubtful; see the notes after them."], "reaction_energy_with_the_by_product_in_the_gas_eV": {"r²SCAN+rVV10": 0.46, "rev-vdW-DF2": 0.46, "optB88-vdW": 0.58, "spread": "0.12 eV (26%)"}, "vibrations": "calculated", "notes_on_the_results": {"doubts": ["Its path passes through a minimum at -1.47 eV in r²SCAN+rVV10, and its rate includes the wait there, with another state's vibrations standing in for that minimum's.", "This is of H₂'s binding. The bound molecule has a bond far longer than in the gas (H–H, by 25%), so it's only loosely called whole.", "The layer is crowded, in that its weakest molecule gains 0.4 eV less than a lone one in r²SCAN+rVV10. Any one molecule's loss can relieve that, so a fast loss may only thin the layer."]}}}, "SiO₂": {"form": "a layer of SiC₃H₉ from SiMe₃(NMe₂), held by Si–O bonds, in place of some of the face's H (SiMe₃(NMe₂) + H* → SiC₃H₉* + C₂H₇N)", "molecules_in_the_cell": 4, "molecules_per_nm2": 2.8, "height_Å": 3.1, "bonds_to_the_face": {"Si–O": {"for_each_molecule": 1.0, "mean_Å": 1.67}}, "share_of_the_face_hidden_from_above": 0.79, "widest_opening_from_above_Å": 3.2, "widest_opening_with_one_missing_Å": 5.1, "face's_protons_left_in_the_cell": {"O–H": 2}, "energy_of_adding_the_first_eV": {"r²SCAN+rVV10": -1.06, "rev-vdW-DF2": -0.97, "optB88-vdW": -1.11, "HSE06-D3(BJ)": -1.12, "ωB97M-V": -1.06, "spread": "0.15 eV (14%)"}, "loss_by_heat": {"equation": "C₃H₉OSi* + H* → C₃H₁₀OSi", "doubts": ["Some of these results are doubtful; see the notes after them."], "reaction_energy_with_the_by_product_in_the_gas_eV": {"r²SCAN+rVV10": 2.16, "rev-vdW-DF2": 1.95, "optB88-vdW": 2.21, "HSE06-D3(BJ)": 2.31, "ωB97M-V": 2.17, "spread": "0.36 eV (17%)"}, "vibrations": "calculated and estimated", "log10_rate_per_molecule_per_second": {"r²SCAN+rVV10": [-5.6, -1.4, 1.1], "rev-vdW-DF2": [-3.7, -0.4, 1.9], "optB88-vdW": [-6.0, -1.5, 1.2], "HSE06-D3(BJ)": [-7.2, -2.5, 0.2], "ωB97M-V": [-5.7, -1.7, 0.8], "spread": [3.5, 2.1, 1.7]}, "notes_on_the_results": {"doubts": ["Its top has no imaginary vibration among the atoms that were moved, so it's very flat, or needs more of the face to move.", "A path with a saddle 0.28 eV lower was passed over, for its poorer product or its other stages.", "The step C₃H₉OSi* + H* → C₃H₁₀OSi uses up a cell's 2 remaining acidic H, so by itself it can take at most 2 of its 4 molecules, and only thins the layer.", "The layer is crowded, in that its weakest molecule gains 0.4 eV less than a lone one in r²SCAN+rVV10. Any one molecule's loss can relieve that, so a fast loss may only thin the layer."]}}, "loss_by_H₂": {"equation": "C₃H₉Si* + H₂ → C₃H₁₀Si + H*", "doubts": ["Some of these results are doubtful; see the notes after them."], "reaction_energy_with_the_by_product_in_the_gas_eV": {"rev-vdW-DF2": 1.13, "optB88-vdW": 1.4, "HSE06-D3(BJ)": 1.21, "ωB97M-V": 1.29}, "vibrations": "calculated", "notes_on_the_results": {"doubts": ["The layer is crowded, in that its weakest molecule gains 0.4 eV less than a lone one in r²SCAN+rVV10. Any one molecule's loss can relieve that, so a fast loss may only thin the layer."]}}}}, "precursor_on_a_full_layer": {"Mo(110)": {"note": "These take the layer as given, though r²SCAN+rVV10 doesn't show it to stay at 150 or 250 or 350 °C.", "cell": "1.54 nm², with 151 atoms in the slab and its layer, 2×2 k-points and a cutoff of 540 eV", "not_searched": ["The clean face's reaction Mo(MeCp)(CO)₂(NO) → Mo(MeCp)(CO)₂* + NO* wasn't searched here."], "whole_molecule": {"held_by": "no bond or hydrogen bond, going by distances", "shortest_distances_Å": {"its C to an inhibitor's H": 2.65}, "height_of_its_Mo_above_the_undisturbed_layer's_highest_heavy_atom_Å": 2.0, "bader_charge_of_the_bound_molecule_e": -0.15, "binding_energy_eV": {"r²SCAN+rVV10": -0.53, "rev-vdW-DF2": -0.43, "optB88-vdW": -0.66, "spread": "0.23 eV (43%)"}, "vibrations": "estimated", "desorption": {"log10_rate_constant_per_second": {"r²SCAN+rVV10": [12.9, "at once", "at once"], "rev-vdW-DF2": ["at once", "at once", "at once"], "optB88-vdW": [11.4, 12.7, "at once"]}}}, "notes_on_the_results": {"doubts": ["The whole precursor binds more strongly once it has entered between the inhibitors, which is listed as a reaction."]}}, "SiO₂": {"note": "These take the layer as given, though r²SCAN+rVV10 doesn't show it to stay at 350 °C.", "cell": "1.45 nm², with 149 atoms in the slab and its layer, 1×1 k-points and a cutoff of 540 eV", "doubts": ["Some of these results are doubtful; see the notes after them."], "whole_molecule": {"held_by": "no bond or hydrogen bond, going by distances", "shortest_distances_Å": {"its H to an inhibitor's H": 2.17}, "height_of_its_Mo_above_the_undisturbed_layer's_highest_heavy_atom_Å": 2.1, "bader_charge_of_the_bound_molecule_e": -0.01, "binding_energy_eV": {"r²SCAN+rVV10": -0.57, "rev-vdW-DF2": -0.5, "optB88-vdW": -0.77, "HSE06-D3(BJ)": -0.65, "ωB97M-V": -0.67, "spread": "0.27 eV (47%)"}, "vibrations": "estimated", "desorption": {"log10_rate_constant_per_second": {"r²SCAN+rVV10": [12.5, "at once", "at once"], "rev-vdW-DF2": ["at once", "at once", "at once"], "optB88-vdW": [10.1, 11.6, 12.6], "HSE06-D3(BJ)": [11.5, 12.8, "at once"], "ωB97M-V": [11.2, 12.5, "at once"]}}}, "fastest_reaction_by_r²SCAN+rVV10_at_250_C": {"equation": "Mo(MeCp)(CO)₂(NO) → Mo(MeCp)(CO)(NO)* + CO", "sort": "loss of its CO to the gas", "lengths_at_its_top_Å": {"Mo–C, parting": 3.19, "Mo–O, forming": 2.46}, "reaction_energy_with_the_by_product_in_the_gas_eV": {"r²SCAN+rVV10": 1.62, "rev-vdW-DF2": 1.88, "optB88-vdW": 1.44, "HSE06-D3(BJ)": 1.63, "ωB97M-V": 0.96, "spread": "0.92 eV (57%)"}, "desorption_barrier_of_the_by_product_eV": {"r²SCAN+rVV10": 0.13, "rev-vdW-DF2": 0.12, "optB88-vdW": 0.17, "HSE06-D3(BJ)": 0.14, "ωB97M-V": 0.14, "spread": "0.05 eV (38%)"}, "vibrations": "estimated", "log10_prefactor_per_second_at_250_C": 11.3}, "notes_on_the_results": {"doubts": ["D3's coefficients for Mo switch near these structures, by a step of about 0.11 eV for each such atom, so HSE06-D3(BJ)'s values are less sure."]}}}, "precursor_on_a_layer_with_one_molecule_missing": {"Mo(110)": {"note": "These take the layer as given, though r²SCAN+rVV10 doesn't show it to stay at 150 or 250 or 350 °C.", "cell": "1.54 nm², with 130 atoms in the slab and its layer, 2×2 k-points and a cutoff of 540 eV", "doubts": ["Some of these results are doubtful; see the notes after them."], "not_searched": ["No further reaction was searched, since in the learned potential the precursor reacts freely with the face itself."], "whole_molecule": {"held_by": "bonding of its C to the face's Mo, bonding of its Mo to the face's Mo, bonding of its N to the face's Mo and bonding of its O to the face's Mo", "shortest_distances_Å": {"its N to the face's Mo": 2.04, "its Mo to the face's Mo": 2.7, "its C to the face's Mo": 2.06}, "height_of_its_Mo_above_the_undisturbed_layer's_highest_heavy_atom_Å": -2.5, "bader_charge_of_the_bound_molecule_e": -3.06, "binding_energy_eV": {"r²SCAN+rVV10": -6.87, "rev-vdW-DF2": -6.23, "optB88-vdW": -6.19, "spread": "0.68 eV (10%)"}, "vibrations": "estimated", "desorption": {"log10_prefactor_per_second_at_250_C": 21.2, "log10_rate_constant_per_second": {"r²SCAN+rVV10": [-60.2, -44.6, -34.1], "rev-vdW-DF2": [-52.5, -38.4, -28.9], "optB88-vdW": [-52.0, -38.0, -28.5], "spread": [8.2, 6.6, 5.6]}}}, "fastest_reaction_by_r²SCAN+rVV10_at_250_C": {"equation": "Mo(MeCp)(CO)₂(NO) → its products* (N–O parted)", "doubts": ["Some of these results are doubtful; see the notes after them."], "sort": "the reaction of a pose as DFT relaxed it", "reaction_energy_eV": {"r²SCAN+rVV10": -10.62, "rev-vdW-DF2": -9.8, "optB88-vdW": -9.76, "spread": "0.86 eV (8%)"}, "vibrations": "estimated", "notes_on_the_results": {"doubts": ["No barrier was found on the path to its product, so its rate is an upper limit.", "That nothing hinders its way from the gas is the learned potential's finding alone."]}}, "other_reactions": [{"equation": "Mo(MeCp)(CO)₂(NO) → O* + C₈H₇MoNO₂*", "doubts": ["Some of these results are doubtful; see the notes after them."], "r²SCAN+rVV10": {"reaction_energy_eV": -10.62}, "notes_on_the_results": {"doubts": ["Its saddle wasn't followed down to the reactants and the products.", "Its product is a lower form that another search met, perhaps at another place, and no path to that form was searched."]}}], "notes_on_the_results": {"doubts": ["It counts as whole here, but has taken so much charge from the surface that it has all but reacted."]}}, "SiO₂": {"note": "These take the layer as given, though r²SCAN+rVV10 doesn't show it to stay at 350 °C.", "cell": "1.45 nm², with 137 atoms in the slab and its layer, 1×1 k-points and a cutoff of 540 eV", "doubts": ["Some of these results are doubtful; see the notes after them."], "whole_molecule": {"held_by": "no bond or hydrogen bond, going by distances", "shortest_distances_Å": {"its H to the face's O": 2.41}, "height_of_its_Mo_above_the_undisturbed_layer's_highest_heavy_atom_Å": 1.1, "bader_charge_of_the_bound_molecule_e": -0.01, "binding_energy_eV": {"r²SCAN+rVV10": -0.72, "rev-vdW-DF2": -0.66, "optB88-vdW": -0.95, "HSE06-D3(BJ)": -0.8, "ωB97M-V": -0.79, "spread": "0.29 eV (40%)"}, "vibrations": "estimated", "desorption": {"log10_prefactor_per_second_at_250_C": 17.9, "log10_rate_constant_per_second": {"r²SCAN+rVV10": [10.7, 12.1, 13.0], "rev-vdW-DF2": [11.4, 12.7, "at once"], "optB88-vdW": [7.9, 9.8, 11.1], "HSE06-D3(BJ)": [9.7, 11.3, 12.3], "ωB97M-V": [9.9, 11.4, 12.4], "spread": [3.5, 2.9, null]}}}, "other_reactions": [{"equation": "Mo(MeCp)(CO)₂(NO) → Mo(MeCp)(CO)(NO)* + CO", "doubts": ["Some of these results are doubtful; see the notes after them."], "r²SCAN+rVV10": {"reaction_energy_with_the_by_product_in_the_gas_eV": 1.11}, "notes_on_the_results": {"doubts": ["Its saddle wasn't followed down to the reactants and the products."]}}, {"equation": "O–[C₃H₉Si]* + Mo(MeCp)(CO)₂(NO) → O–Mo(CO)₂(NO)* + [C₃H₉Si]MeCp, where the inhibitor's group is in square brackets", "doubts": ["Its way in between the inhibitors wasn't followed all the way from the gas, and may have a higher point.", "Some of these results are doubtful; see the notes after them."], "r²SCAN+rVV10": {"reaction_energy_with_the_by_product_in_the_gas_eV": 2.57}, "notes_on_the_results": {"doubts": ["Its saddle wasn't followed down to the reactants and the products."]}}], "notes_on_the_results": {"doubts": ["D3's coefficients for Mo switch near these structures, by a step of about 0.11 eV for each such atom, so HSE06-D3(BJ)'s values are less sure."]}}}, "comparison": {"about": "These are calculated steps on ideal slabs, and no forecast of whether or where a film grows, even where the methods agree. A rule that we built on such steps called 22 of 50 published cases of selective deposition rightly (44%), where always saying “no selectivity” gets 25. What follows comes from the same states as the rates above. The precursor's uptake is how often an empty site gains it for at least a second. Where the bound molecule stays that long, every collision is assumed to count, less any that a calculated saddle before that state turns back. Otherwise it's the collisions times the chance of its likeliest reaction that leaves its central atom there. It has a range where a product can fall back or carry that atom off, or where the whole molecule, if it ignored its neighbours, would fill most sites but leaves within a second, as the further step that uses that state up takes a second or no time. Where r²SCAN+rVV10 has a by-product leave within that second, its calculated exit is the further step, and gives no range. By our own criterion the inhibitor stays where a lone molecule takes the layer's form within 100 s at 100 Pa, and then can't return to the gas within a second. A form that loses an H to a metal, or an acidic one to a bare metallic nitride's N or a metal's adsorbed O (whose hop to the metal is assumed), stays instead unless it's over 0.2 eV uphill in free energy, with that H adsorbed or gone as H₂ at 0.1 Pa, and always where we lack the H's energy. The layer is then taken to be complete, unless heat removes one of its molecules, or takes one over the top of a scission on a metal (other than a β hydrogen's), within a second, which may only thin it, and the precursor then has no rate. Nor has it where a form that wouldn't last crosses such a top, or loses one of two fragments other than H, sooner than it returns to the gas. Otherwise, where no form stays the surface is taken to be clean, though a few molecules may still break there, and where only another form does, whose layer wasn't calculated, the precursor has no rate. A layer is full by our own cut-off on what a further molecule gains, and a missing molecule's site is as it was before the inhibitor came. Further bonds, cross-links and reactions of a molecule's leftover ligands are left out, and only a few sorts of loss were searched. A form that has given off a by-product is assumed not to return, though on a hydroxylated oxide it might, by taking a neighbouring OH's proton.", "the_inhibitor's_fate": {"Mo(110)": {"note": "These leave out a possible way of decomposing, which wasn't searched.", "r²SCAN+rVV10": ["thins or decomposes", "thins or decomposes", "thins or decomposes"], "rev-vdW-DF2": ["thins or decomposes", "thins or decomposes", "thins or decomposes"], "optB88-vdW": ["thins or decomposes", "thins or decomposes", "thins or decomposes"]}, "SiO₂": {"r²SCAN+rVV10": ["stays", "stays", "is thinned by heat"], "rev-vdW-DF2": ["stays", "stays", "is thinned by heat"], "optB88-vdW": ["stays", "stays", "is thinned by heat"], "HSE06-D3(BJ)": ["stays", "stays", "is thinned by heat"], "ωB97M-V": ["stays", "stays", "is thinned by heat"]}}, "log10_of_the_precursor's_uptake_on_Mo(110)_over_that_on_SiO₂": {"without the inhibitor": {"r²SCAN+rVV10": [13.4, 11.8, 10.7], "rev-vdW-DF2": [15.3, 13.4, 12.0], "optB88-vdW": ["0.0 to 11.1", 9.9, 9.1], "spread": [15.3, 3.5, 2.9]}}, "at_250_C": {"without the inhibitor": "By r²SCAN+rVV10, on Mo(110) the precursor binds by 6.8 eV and stays, and is assumed to be taken up at every collision, which is an upper limit, as any barrier on its way in is left out. On Mo(110) its bound state already has a bond far longer than in the gas, and so is partly reacted. On SiO₂ the precursor is taken up by reacting (O–H* + Mo(MeCp)(CO)₂(NO) → O–Mo(CO)₂(NO)* + MeCpH), at about 10^-8 s⁻¹. Its calculated uptake is at least tenfold faster on Mo(110) by all 3 methods."}}}